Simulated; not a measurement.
{"what": "Modifying a surface, as before an etch: added O, on bare Pt(111)", "coverage": "1 O atom in the cell, which is 1.2 per nm², or 1/12 for each (1×1) cell of the unreconstructed face", "series": "The coverage changes, through 1, 3, 4, 6, 9, 12, 18 and 24 in the cell.", "method": "Plane-wave PAW DFT in our DFT code, with a smooth cutoff centred on 570 eV, a shifted 4×4 mesh, a dipole correction, and Gaussian smearing of 0.2 eV, extrapolated to zero. Slabs and gases were relaxed in r²SCAN+rVV10. RPBE and rev-vdW-DF2 are single points on the r²SCAN+rVV10 structures and lattice, and of those only rev-vdW-DF2 has dispersion. The cell keeps the untreated lattice, so a modified layer can be strained. Energies have no zero-point, thermal or spin–orbit terms, and none is a barrier. Each slab's energy had a search for lower electronic states, spin-polarised ones included. Each gas is the lowest of a few shapes, in each functional's own lowest spin, which needn't be the measured ground state.", "starting_surface": "Pt₆₀, over 80.1 Å². The slab was cut from the bulk crystal, with 5 atomic layers. The lowest 2 are held at the bulk's places.", "search": "Basin hopping with short anneals, on the learned potentials PET-MAD-XS and PET-MAD-S (1.6), which have no spin, tried 6,799 structures, with the added atoms on the surface, in its bonds and beneath it. The surface's own atoms could move, but none was added or lost. A structure didn't count if a molecule had come off, if two like added atoms had bonded, if one lay among the held atoms, or if it stood over 6 Å above the starting top. DFT calculated 6 of them and relaxed 3, with PET-MAD-S choosing the optimiser's steps. The lowest in this cell needn't be the real surface's form, nor one that it can reach.", "known_errors": "This kind's check against measurements passed for structures, and missed for energies and levels. In r²SCAN+rVV10, 25 bond lengths of adatoms on metals, Si and Ge were off by a mean 1.3% (0.03 Å), and the commonest site was right in all 30 layers, though for I on Ni(100) the lowest structure was a rebuilt one, and not the measured overlayer. It overbound H, O, Cl and I on metals by a mean 12% of the bond to the free atom (0.41 eV in 14 cases, against a mark of 8%), and by 28% in the four with a halogen. On those 14, rev-vdW-DF2 erred by 12% and RPBE by 5%. They take the lowest calculated coverage, which can be below the measured one. In r²SCAN+rVV10, eight changes of a work function, ionisation energy or electron affinity were off by a mean 38% (0.51 eV, against a mark of 25%), and 11 of 12 measured signs were right. The largest error was 87% (2.6 eV), for O on diamond, where the search found a rebuilt layer that the real surface needn't have. Against nine measured enthalpies of reactions among main-group gases, the bare electronic energies were off by a mean 2% (0.16 eV) in r²SCAN+rVV10, 8% in RPBE, 5% in rev-vdW-DF2 and 2% in HSE06. Against four of tungsten's fluorides, which also lack spin–orbit coupling, r²SCAN+rVV10 overbound by a mean 7% (0.9 eV). Removal energies haven't been checked against measurements, and aren't etch rates. They can jump by several eV between coverages, with how well the hole heals. Of about 1,600 whose remaining atoms another calculation also reached, a fifth were over 10% lower with the rest in its lowest known form. RPBE's removal energies can be far below the others'. In one test each on Si, TiN and HfO₂, relaxing the slabs in RPBE at its own volume raised them by 1, 5 and 19% (up to 0.65 eV), which closed under a fifth of that difference. A second search, twice as hard and from another seed, ended over 0.05 eV a cell above or below the first in 3 of 78 plain overlayers, and in 33 of 76 rebuilt layers. Those 33 differed by a median 3% of the mean reaction energy (0.04 eV), and four by over 10%. On the same structures and one k-point, VASP differed from our DFT code by a mean 0.7% in both 173 reaction energies (0.01 eV) and 100 removal energies (0.03 eV).", "doubts": ["Some of these results are doubtful; see the notes after them."], "lowest_structure_in_r²SCAN+rVV10": "The added atoms lie on the surface, and break none of its back bonds.", "reaction_energies_eV (negative is downhill)": [{"reaction": "1/2 O₂(g) → O(surface)", "mean_from_the_starting_surface": {"r²SCAN+rVV10": -1.34, "RPBE": -0.81, "rev-vdW-DF2": -1.3}, "methods_on_its_sign": "they agree"}, {"reaction": "O(g) → O(surface)", "mean_from_the_starting_surface": {"r²SCAN+rVV10": -4.18, "RPBE": -3.7, "rev-vdW-DF2": -4.38}, "methods_on_its_sign": "they agree"}, {"reaction": "H₂O(g) → O(surface) + H₂(g)", "mean_from_the_starting_surface": {"r²SCAN+rVV10": 1.14, "RPBE": 1.55, "rev-vdW-DF2": 1.12}, "methods_on_its_sign": "they agree"}], "taking_off_an_atom": {"about": "The energy to take one atom of the surface into the gas, alone or with ligands from within 5 Å. PET-MAD-S ranked up to 12 unlike atoms that have enough within that reach, mostly with only their own and the nearest others, and DFT relaxed what the easiest of those left behind. That had no further search, so each value is an upper bound on its reaction's energy in this cell. A lone atom was taken from a modified site. Bonds and moves are net changes, since a like atom can drop into the hole. Only these products were tried.", "from_this_surface": [{"leaves_as": "Pt(g)", "its_unpaired_electrons_in_r²SCAN+rVV10": 2, "energy_eV": {"r²SCAN+rVV10": 7.26, "RPBE": 5.59, "rev-vdW-DF2": 6.87}, "methods_on_the_sign": "they agree", "bonds_cut": {"Pt–Pt": 9, "Pt–O": 1}, "atoms_tried": 1, "largest_move_of_the_rest_Å": 0.15, "doubts": ["Some of these results are doubtful; see the notes after them."], "with_the_rest_in_its_lowest_known_form": {"about": "Another calculation reached a lower structure of the remaining atoms, by taking PtO₂ off the surface with added O (3 in the cell). Getting there from this one may take several hops, which weren't calculated.", "energy_eV": {"r²SCAN+rVV10": 7.15, "RPBE": 5.58, "rev-vdW-DF2": 6.79}}, "notes_on_the_results": {"doubts": ["It's magnetic in r²SCAN+rVV10 (6.3 μB over all atoms) but hardly or not at all in RPBE, so that may be r²SCAN's known excess of magnetism."]}}], "from_the_starting_surface": [{"leaves_as": "Pt(g)", "its_unpaired_electrons_in_r²SCAN+rVV10": 2, "energy_eV": {"r²SCAN+rVV10": 7.4, "RPBE": 5.82, "rev-vdW-DF2": 7.03}, "methods_on_the_sign": "they agree", "bonds_cut": {"Pt–Pt": 9}, "atoms_tried": 1, "largest_move_of_the_rest_Å": 0.11, "doubts": ["Some of these results are doubtful; see the notes after them."], "notes_on_the_results": {"doubts": ["It's magnetic in r²SCAN+rVV10 (11.0 μB over all atoms) but hardly or not at all in RPBE, so that may be r²SCAN's known excess of magnetism."]}}]}, "the_modified_layer": {"about": "All in r²SCAN+rVV10, as means over each group. For the surface's own atoms, two numbers are the values before and after the modification. Bonds are judged by distance. A back bond joins two of the starting surface's atoms, other than H and terminal groups, and counts as broken once it's 25% longer or another atom has gone into it. ICOHP (more negative for a stronger covalent bond, and not a bond energy) and the bond order ICOBI come from our DFT code's own, still provisional projection, and compare only between bonds of the same elements. Bader's charges are left out where their basins are in doubt. Löwdin's depend on the projection, and show only trends.", "added_atoms": [{"atoms": "1 O, bonded to 3 Pt, in an fcc hollow", "height_over_those_Å": 1.08, "Bader_charge_e": -0.75, "Löwdin_charge_e": -0.65, "O–Pt": {"length_Å": 2.022, "ICOHP_eV": -3.19, "ICOBI": 0.42}}], "lowest_and_highest_added_atom_over_the_starting_top_Å": [1.15, 1.15], "mean_distance_to_the_nearest_like_added_atom_Å": {"O": 9.61}, "the_surface's_atoms": [{"atoms": "3 Pt, bonded to 1 O of the added atoms", "rise_Å": 0.07, "Bader_charge_e": [-0.05, 0.22], "change_of_Löwdin_charge_e": 0.25, "size_of_the_Hirshfeld_moment_μB": [0.18, 0.05], "back_bonds_an_atom": {"before": 9.0, "kept": 9.0}, "kept_back_bonds": {"to": "Pt", "length_Å": [2.782, 2.827], "ICOHP_eV": [-1.08, -0.93], "ICOBI": [0.184, 0.165]}}], "broken_back_bonds_in_the_cell": 0, "the_cell's_net_and_summed_absolute_moments_μB": {"before": [14.55, 14.5], "after": [10.88, 10.9]}}, "levels_eV": {"work_function_before_and_after": {"r²SCAN+rVV10": [5.79, 5.86], "RPBE": [5.5, 5.54], "rev-vdW-DF2": [5.93, 5.97]}, "its_change": {"r²SCAN+rVV10": 0.07, "RPBE": 0.04, "rev-vdW-DF2": 0.04}}, "other_structures": {"others_that_r²SCAN+rVV10_relaxed_to_within_0.01_to_0.2_eV_a_cell": 0, "some_with_other_sites_or_bonds (which needn't be the next lowest)": [{"r²SCAN+rVV10_energy_above_this_one_eV_a_cell": 0.53, "added_atoms": "1 O bonded to 3 Pt. Broken bonds of the surface's own: 12. New ones: 12."}]}, "structure": {"about": "Relaxed in r²SCAN+rVV10, in Cartesian Å, and without its 36 deepest atoms.", "cell": [[9.615, 0.0, 0.0], [-4.807, 8.327, 0.0], [0.0, 0.0, 29.0]], "added": ["O 4.80 8.32 12.20"], "others": ["Pt 8.75 1.48 11.12", "Pt -3.10 8.32 11.12", "Pt 3.95 6.84 11.12", "Pt -0.79 6.91 11.06", "Pt 6.38 2.77 11.06", "Pt 1.57 5.54 11.06", "Pt 4.01 4.13 11.06", "Pt -0.80 4.18 11.06", "Pt 4.02 1.40 11.06", "Pt 1.61 2.80 11.04", "Pt 1.56 8.32 11.04", "Pt 6.42 5.52 11.04", "Pt -1.64 8.32 8.80", "Pt 8.03 2.74 8.80", "Pt 3.22 5.58 8.80", "Pt 0.80 1.38 8.77", "Pt 3.21 8.32 8.77", "Pt 5.60 6.94 8.77", "Pt 0.79 6.94 8.75", "Pt 5.62 4.15 8.75", "Pt -1.61 5.54 8.75", "Pt 0.81 4.16 8.75", "Pt 5.60 1.38 8.75", "Pt 3.20 2.78 8.75"]}, "second_code": {"method": "r²SCAN+rVV10 single points on the same structures, in our DFT code and in VASP (600 eV), in eV. Both use one k-point, so they compare the codes and aren't converged values.", "1/2 O₂(g) → O(surface)": {"our DFT code": -1.49, "VASP": -1.48}}, "notes_on_the_results": {"doubts": ["It's magnetic in r²SCAN+rVV10 (10.9 μB over all atoms) but hardly or not at all in RPBE, so that may be r²SCAN's known excess of magnetism.", "Of the starting surface: It's magnetic in r²SCAN+rVV10 (14.5 μB over all atoms) but hardly or not at all in RPBE, so that may be r²SCAN's known excess of magnetism."]}, "run_times": ["r²SCAN+rVV10 relaxation of the starting surface in our DFT code, with other functionals' single points (60 atoms): 2,117 s on 16 vCPUs (AMD EPYC).", "r²SCAN+rVV10 relaxations of a gas in our DFT code, with other functionals' single points, 5 runs (1 to 3 atoms): 29 to 1,195 s each on 8 vCPUs (AMD EPYC).", "relaxations with the treatment undone, on the learned potential PET-MAD-S (1.6): 34 s on 32 vCPUs (AMD EPYC).", "r²SCAN+rVV10 relaxations of the surfaces that products leave behind, in our DFT code, with other functionals' single points, 2 runs (59 to 60 atoms): 1,170 to 2,308 s each on 32 vCPUs (AMD EPYC).", "basin hopping on the learned potentials PET-MAD-XS and PET-MAD-S (1.6), 2 runs (61 atoms): 562 to 676 s each on 16 vCPUs (AMD EPYC).", "r²SCAN+rVV10 relaxations of a coverage's candidates in our DFT code, with other functionals' single points (61 atoms): 4,541 s on 32 vCPUs (AMD EPYC).", "single point with r²SCAN+rVV10 in our DFT code, 2 runs (60 to 61 atoms): 421 to 1,087 s each on 16 vCPUs (AMD EPYC, Intel Xeon)."]}